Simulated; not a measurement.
{"formula": "Ti5VC3", "space_group": "C2/m", "property": "optical response and colour of a metal", "method": {"name": "r²SCAN", "program": "dft", "known_error": "In our tests on 21 metals, its reflectance near 633 nm missed the measured one by 4 percentage points in the median, but by 19 to 28 in copper, TiN and AuAl₂, and in an earlier test by 38 in VN."}, "notes": ["The spectrum is that of independent particles, without local fields or spin–orbit coupling. The free electrons' damping isn't calculated, but taken as 0.1 eV. The transitions between bands are smeared by 0.1 eV, and their lifetimes, which would smooth peaks and dips, are left out.", "A reflectance is a flat surface's at normal incidence, and the colour is that of its mirror reflection in daylight. They and ε are means over polarisations. The film is free-standing and has that mean ε, and the sunlight is AM1.5G. The sphere is far smaller than the wavelength, and a value for a range is a mean over photon energy.", "The lowest plasmon is taken as the first energy at which ε₁ rises through zero with an ε₂ under 2, or under 5 if that zero is sharp. The strongest peak of energy loss can lie far higher. Over 8 eV ε₁ often grazes zero, so the plasmon can be many eV wide, and another zero could have counted. Its energy hasn't been tested against measurement."], "values": {"unscreened_plasma_energy_of_free_electrons_eV": 3.07, "least_unscreened_plasma_energy_over_polarisations_eV": 2.81, "polarisation_of_plasmon_and_onset": "in the direction in which the crystal conducts best", "lowest_plasmon_eV": 9.52, "interband_onset_eV": null, "reflectance_percent": {"450 nm": 46, "550 nm": 46, "633 nm": 46, "650 nm": 46}, "permittivity_at_633_nm": {"ε1": 5.3, "ε2": 17}, "interband_ε2": {"0.5 eV": 27, "0.75 eV": 23, "1 eV": 24, "1.25 eV": 23, "1.5 eV": 19, "2 eV": 17, "3 eV": 13, "5 eV": 8.2}, "colour_CIELAB": {"L*": 74, "a*": -1, "b*": 0, "C*": 1}, "sunlight_absorbed_by_an_opaque_piece_percent": 50, "daylight_through_a_10_nm_film_percent": 27, "width_of_hyperbolic_range_eV": 0.0, "absorption_of_a_small_sphere_in_water_um2_per_um3": {"400 to 700 nm": 14, "700 to 1350 nm": 6.3}, "mean_interband_ε2_from_800_to_2500_nm": 23}, "structure": {"cell": {"a": 9.318, "b": 7.111, "c": 7.593, "beta": 114.23}, "sites": [["Ti", "4g", 0, 0.2978, 0], ["Ti", "4i", 0.232, 0, 0.0309], ["Ti", "4i", 0.4369, 0, 0.6369], ["Ti", "8j", 0.1684, 0.2022, 0.6648], ["V", "4i", 0.0955, 0, 0.2973], ["C", "2a", 0, 0, 0], ["C", "2c", 0, 0, 0.5], ["C", "4i", 0.3264, 0, 0.334], ["C", "4i", 0.3336, 0, 0.8327]], "relaxed_in": "r²SCAN", "starting_structure": "a calculated one from the Alexandria database"}, "ground_state": {"method": "r²SCAN", "program": "dft", "energy_above_hull_meV_per_atom": 58, "magnetic_order": "none"}, "notes_on_the_results": {"notes": ["The free electrons' plasma energy is 3.07 eV (3.4 at 57° from a, 3.0 along b and 2.8 at 32° from c). The plasmon is given for light polarised in the direction in which the crystal conducts best. That polarisation's ε₁ first rises through zero at 1.00 eV, but with an ε₂ of 20 that is too damped to count as a plasmon. The lowest zero that is sharp, or has little loss, is the plasmon at 9.52 eV.", "Up to 8 eV, the mean ε₂ of the transitions between bands has a local peak of 13 at 6.4 eV. For light polarised in the direction in which the crystal conducts best, the ε₂ of the transitions between bands is already over 1 at 0.3 eV, the lowest energy that is looked at, so no onset is given. A clear window, in which it stays under 1 just above the plasmon, is looked for only where the plasmon lies under 5 eV.", "At 633 nm, by axis, ε is 4.2 + 19i at 28° from c, 5.6 + 11i at 52° from a and 6.1 + 21i along b. Depending on the polarisation, the reflectance runs from 38 to 51%, a contrast of 12 points by the unrounded values.", "Between 0.5 and 5 eV, a small sphere of it in water absorbs with its most prominent peak at 4.66 eV, where its cross-section for each volume is 49 μm² per μm³ and ε is −0.42 + 8.2i for the polarisation that absorbs most. The sphere's plasmon needs ε₁ near −3.5 and a small ε₂.", "From 5.54 eV to 6.34 eV, ε₁ is negative for one polarisation and positive for another, and that is the widest of several such stretches. But to count as hyperbolic it has to be larger in size than ε₂ in both, and no such range is 0.05 eV wide. Within that stretch it comes nearest at 6.08 eV, where ε is −3.1 + 11i at 27° from c and 3.5 + 13i at 51° from a."]}, "run_times": {"this_property": ["r²SCAN single point with independent-particle optics (18 atoms, 270 k-points, 135-point k-mesh for the optics, 220 bands, k·p interpolation between the k-points): 66 s on 16 vCPUs (AMD EPYC)."]}}